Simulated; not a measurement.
{"formula": "Bi2Se3", "space_group": "R-3m", "property": "point defect", "of": {"defect": "F on Se's site", "site": ["Se", "6c", 0, 0, 0.2145]}, "method": {"name": "r²SCAN+rVV10 supercell at one k-point, searched from several starting structures in PBEsol, corrected for its size, and set against HSE06's band edges, with the energies of the states that are stable or nearly so from a larger supercell of 95 atoms", "program": "VASP 6.6.1, with our DFT code for the band edges and the permittivity, and pydefect 0.10.1 for the correction", "known_error": "Twenty donors' levels were 0.15 eV from measured ones on average, but the seven deeper than 0.1 eV were 0.4 off and the worst 1.4; formation energies were 0.5 eV off for Schottky and Frenkel pairs, nearly all in halides, and a like calculation of neutral oxygen vacancies was 0.8 eV off; those tests had no larger supercell."}, "notes": ["F₂ is taken as no richer than at 1000 K and 1 bar, and all else is at 0 K.", "A DX centre isn't ruled out, since the search has missed that deep state of charge −1 in other such donors. Only the nearest neighbours are listed, so longer bonds may be left out. An element's sites are numbered in the order in which the structure lists them.", "The remaining notes are on the crystal's structure and ground state.", "Without spin–orbit coupling, the gap in r²SCAN+rVV10 of a compound of Pb, Bi or Po can be far wider than the real one, as it is in PbTe and Bi₂Te₃.", "With spin–orbit coupling a gap in r²SCAN+rVV10 is usually too narrow, so it needn't be nearer the real one than the gap without."], "structure": {"cell": {"a": 4.144, "c": 29.345}, "sites": [["Bi", "6c", 0, 0, 0.3992], ["Se", "3a", 0, 0, 0], ["Se", "6c", 0, 0, 0.2145]], "relaxed_in": "r²SCAN+rVV10", "starting_structure": "a measured one from the Crystallography Open Database"}, "values": {"host_band_gap_eV": 0.82, "stable_charges": [1, 0], "further_charges_may_be_stable": true, "transition_levels": [{"charges": "+1/0", "above_valence_band_eV": 0.82, "below_conduction_band_eV": 0.0, "kind": "shallow donor"}], "formation_energy_with_fermi_level_at_valence_band_top_eV": {"+1": 0.1, "0": 0.92, "-1": 2.41}, "formation_energy_with_fermi_level_in_mid_gap_eV": 0.51, "growth_for_these_energies": {"favours_the_defect": "most", "chemical_potentials_from_elements_at_0_K_eV": {"F": -3.56, "Se": -0.73}, "in_equilibrium_with": ["elemental Bi", "solid BiF₃ from the Materials Project"]}}, "ground_state": {"method": "r²SCAN+rVV10", "program": "our DFT code", "energy_above_hull_meV_per_atom": 0, "magnetic_order": "none"}, "notes_on_the_results": {"notes": ["Charges from +1 to −1 were calculated, in a supercell of 50 atoms whose images lie 11.0 Å apart. There, at one mean-value k-point, away from Γ, VASP relaxed 22 defect structures with PBEsol, and then, with r²SCAN+rVV10, the best at each charge that the defect held. A relaxation stops, often at its first step in the second functional, once it is predicted to gain under 4 meV more in the first or 8 meV in the second, and that gain is counted. One that runs out of steps may have up to 50 meV left. The size correction (after Kumagai and Oba) uses a static permittivity of 14 to 81 by axis. Each of two sites of Se had its own search through the charges. The numbers here are for the site Se2, on which the defect costs least in r²SCAN+rVV10, to within 0.05 eV, at a charge of +1.", "Aligned by the mean electrostatic potential, HSE06's valence-band top lies 0.16 eV below r²SCAN+rVV10's, and its conduction-band bottom 0.06 eV above r²SCAN+rVV10's, whose gap is 0.60 eV with the supercell's settings. Spin–orbit coupling is left out, and may narrow that gap by up to about 1 eV. Unless it is said below, a deep level stays put while those edges move, so its depth changes by that edge's shift.", "With r²SCAN+rVV10, VASP also relaxed the states that are stable or nearly so in a larger supercell, of 95 atoms whose images lie 14.3 Å apart, and corrected them likewise. That changed their energies by +0.06 eV at +1. The results include those changes, while the structures and any other state's energy are the first cell's. Counting from the valence-band top, the first cell alone gave (+1/0) shallow, under 0.01 eV from the conduction-band bottom by a hydrogen-like model.", "The level (+1/0) is shallow: no deeper state of its electron was found by a search that began in PBEsol, and a hydrogen-like model with a calculated band mass of 0.17 free-electron masses binds it by under 0.01 eV. No negative state was found to be stable in the gap (though the crossing (+1/−1) lies only 0.34 eV inside the conduction band).", "At a charge of +1, it has 3 Bi at 2.50 to 2.55 Å, where Se had 3 Bi at 2.85 Å, and lies 0.9 Å off the site.", "At a charge of −1 it or the atoms near it can rearrange, but the best such structure that was found misses being stable by 0.67 eV where it comes nearest: it has 2 Bi at 2.33 Å, where Se had 3 Bi at 2.85 Å, and lies 1.1 Å off the site.", "The levels on the other site are only for information, and are from r²SCAN+rVV10's energies in the first supercell, counted from HSE06's valence-band top. On Se1 it costs 0.12 eV more in mid-gap, and has (+1/0) shallow, under 0.01 eV from the conduction-band bottom by a hydrogen-like model."]}, "run_times": {"this_property": ["Our DFT code, r²SCAN single point, 2 runs (5 atoms): 5 s (100 k-points) and 8 s (338 k-points) on 4 vCPUs (AMD EPYC).", "Our DFT code, r²SCAN single point with band energies, 3 runs (5 atoms): from 4 s (121 k-points, bands at 4 k-points) to 13 s (200 k-points, bands at 104 k-points) on 4 vCPUs (AMD EPYC), summing to 25 s.", "Our DFT code, HSE06 single point with band energies (5 atoms, 121 k-points, bands at 4 k-points): 66 s on 16 vCPUs (AMD EPYC).", "Our DFT code, r²SCAN DFPT Γ-point phonons, permittivity and Born charges with their ground state (5 atoms, 338 k-points, further k-points of its own for the field's response): 59 s on 16 vCPUs (AMD EPYC).", "pydefect, finite-size charge corrections, 20 runs: 2 to 4 s each on 4 vCPUs (Intel Xeon), summing to 43 s.", "Its runs, timed or not, include those on the perfect crystal, and any on an element, but not those behind its hull of competing phases."]}}